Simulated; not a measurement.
{"formula": "ZnSnSb2", "space_group": "I-42d", "property": "relaxed structure and ground state", "method": {"name": "r²SCAN0", "program": "dft", "in_general": "The crystal is relaxed with density functional theory in a plane-wave PAW code, using r²SCAN0, a hybrid of r²SCAN with a quarter of exact exchange, with spin. DFT starts from a learned potential's guess (PET-MAD or PET-OMat) where that lies near the starting structure, and from the starting structure too where the guess goes far. A few collinear magnetic orders are tried wherever a moment survives, and the relaxation keeps the starting symmetry unless such an order lowers it. All this is at 0 K, for perfectly ordered crystals, without zero-point energy, spin–orbit coupling, a Hubbard U or long-range dispersion forces. Here r²SCAN relaxes each crystal first and searches its magnetic orders. r²SCAN0 then relaxes it again on a coarser k-mesh, and its energy is corrected to the usual mesh by the change that r²SCAN shows between the two. In HSE06, where we tested it, that leaves an error of about 2 meV per atom in an insulator, and up to 20 in a metal. Where both functionals give a crystal no moments and a gap of over 0.15 eV, and r²SCAN shows that the coarser mesh displaces its structure, that is corrected in the same way.", "caveats": ["r²SCAN0 is meant for wide gaps. In our tests, those that it put under 5 eV were 0.8 eV too wide on average."]}, "values": {"volume_Å3_per_atom": 31.07, "density_g_per_cm3": 5.71, "formation_energy_eV_per_atom": -0.173, "band_gap_eV": 1.35, "least_direct_gap_eV": 1.35, "magnetic_order": "none"}, "structure": {"cell": {"a": 6.283, "c": 12.592}, "sites": [["Zn", "4a", 0, 0, 0], ["Sn", "4b", 0, 0, 0.5], ["Sb", "8d", 0.228, 0.25, 0.125]], "relaxed_in": "r²SCAN0", "starting_structure": "a calculated one from the Materials Project", "before_relaxation": {"space_group": "I-42d", "cell": {"a": 6.312, "c": 12.686}, "sites": [["Zn", "4a", 0, 0, 0], ["Sn", "4b", 0, 0, 0.5], ["Sb", "8d", 0.2242, 0.25, 0.125]]}}, "notes_on_the_results": {"notes": ["Relaxed ZnSnSb₂: space group I-42d, 8 atoms in the primitive cell, 31.07 Å³ per atom, 5.71 g/cm³", "Neighbours: Zn has 4 Sb at 2.64 Å [tetrahedron]. Sn has 4 Sb at 2.80 Å [tetrahedron]. Sb has 2 Zn at 2.64 Å and 2 Sn at 2.80 Å.", "Formation energy: −0.173 eV per atom, from hcp Zn (space group P6_3/mmc), grey Sn (space group Fd-3m) and rhombohedral Sb (space group R-3m).", "Magnetism: no moments.", "r²SCAN had relaxed the crystal to 31.54 Å³ per atom.", "Band gap (r²SCAN0): 1.35 eV, direct, at Γ. On this structure r²SCAN's gap is 0.28 eV, and direct. r²SCAN0 is meant for wide gaps. In our tests, those that it put under 5 eV were 0.8 eV too wide on average."]}, "run_times": {"this_calculation": ["r²SCAN single point, 7 runs (8 atoms): from 3 s (75 k-points, light settings) to 18 s (36 k-points, spin-polarised) on 4 vCPUs, summing to 68 s.", "r²SCAN relaxation (8 atoms, 75 k-points, 4 steps): 44 s on 4 vCPUs (Intel Xeon Platinum 8488C).", "r²SCAN0 relaxation (8 atoms, 32 k-points, 5 steps): 2.9 min on 16 vCPUs (AMD EPYC).", "r²SCAN single point with band energies, 3 runs (8 atoms, 5×5×5 k-mesh): from 12 s (bands at 10 k-points) to 41 s (bands at 61 k-points) on 4 vCPUs, summing to 65 s.", "r²SCAN0 single point (8 atoms, 75 k-points): 46 s on 16 vCPUs (AMD EPYC).", "r²SCAN0 single point with band energies (8 atoms, 75 k-points, bands at 3 k-points): 60 s on 16 vCPUs (AMD EPYC).", "Together these used 87 vCPU-minutes."]}}